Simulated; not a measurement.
{"formula": "SrCa2Cu9", "space_group": "R-3m", "property": "plasma frequency and Fermi velocity", "method": {"name": "r²SCAN", "program": "The DFT code and BoltzTraP2 26.3.1", "known_error": "In our tests on 28 metals, its plasma frequencies missed the measured ones by 13% in the median and were mostly too high, most of all in the magnets Fe and FeSn, at 1.7 and 2.6 times the measured."}, "notes": ["BoltzTraP2 interpolated the bands from 6228 irreducible k-points. The sums over the Fermi surface are at 300 K, without spin–orbit coupling. The plasma frequency is Drude's, unscreened. All electrons are taken to have one mean free path λ, which isn't calculated. Correlations that make electrons heavier are left out."], "structure": {"cell": {"a": 5.23, "c": 24.812}, "sites": [["Sr", "3a", 0, 0, 0], ["Ca", "6c", 0, 0, 0.143], ["Cu", "3b", 0, 0, 0.5], ["Cu", "6c", 0, 0, 0.3314], ["Cu", "18h", 0.1641, 0.8359, 0.4147]], "relaxed_in": "r²SCAN", "starting_structure": "a calculated one from the Alexandria database"}, "values": {"plasma_frequency_eV": 4.16, "rms_fermi_velocity_1e5_m_per_s": 4.94, "resistivity_times_mean_free_path_1e-16_ohm_m2": 16.2, "lowest_plasma_frequency_eV": 3.85, "highest_plasma_frequency_eV": 4.73, "resistivity_times_mean_free_path_along_best_axis_1e-16_ohm_m2": 13.8, "resistivity_times_mean_free_path_along_worst_axis_1e-16_ohm_m2": 17.6}, "ground_state": {"method": "r²SCAN", "program": "dft", "energy_above_hull_meV_per_atom": 41, "magnetic_order": "none"}, "notes_on_the_results": {"notes": ["The plasma frequency is 3.85 eV in the ab plane and 4.73 along c, with a root mean square of 4.16. On their own k-mesh, these sums have 0.44 states per eV and atom at the Fermi level.", "The resistivity times λ is 17.6 × 10⁻¹⁶ Ω m² in the ab plane and 13.8 along c, with a harmonic mean of 16.2."]}, "run_times": {"this_property": ["r²SCAN single point with band energies (12 atoms, 256 k-points, bands at 48 k-points): 39 s on 4 vCPUs (Intel Xeon).", "r²SCAN single point with band energies, 21 runs (12 atoms, 256 k-points): from 16 s (bands at 320 k-points) to 50 s (bands at 692 k-points) on 16 vCPUs, summing to 11 min.", "BoltzTraP2, band interpolation and Boltzmann transport, 5 runs (12 atoms, 8 bands): from 6 s (132 irreducible k-points) to 33 s (2,128 irreducible k-points) on 4 vCPUs (Intel Xeon), summing to 74 s.", "BoltzTraP2, band interpolation and Boltzmann transport (12 atoms, 8 bands, 6,228 irreducible k-points): 2.7 min on 32 vCPUs (AMD EPYC).", "Together these used 4.6 vCPU-hours."]}}